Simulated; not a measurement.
{"formula": "Mg7Si8O22F2", "space_group": "Pnnm", "property": "orbital make-up of the electronic states", "method": {"name": "r²SCAN, with Löwdin's projections of the states", "program": "our DFT code", "known_error": "In our tests on 61 crystals, our DFT code and VASP agreed within 0.05 eV on a centre and 1 point on a share nine times in ten, but another choice of orbitals often changes a share by 10 to 60% of itself, and typically moves a centre by 0.1 eV, or by 0.3 for an early metal's d and 0.7 for a metal's p."}, "notes": ["Our DFT code projects the states on free atoms' orbitals, made orthogonal by Löwdin's method, and our own script averages over energy, so counts and shares are approximate.", "A shell's centre is the mean energy of the middle 80% of its filled states, over all its element's atoms, and its marks are the means around their 10% and 90% points. Its count includes its share of the bonds, so a formally empty shell has one too.", "What a shell has below the lowest energy that is counted, as in the 2s bands of N, O and F, is left out, so its count can be short.", "Energies are from the valence-band top, and states are counted down to −12 eV. A shell may have gaps between its marks, so its centre is a mean and needn't be a level. Weight in a distant band can pull a mark far out, and the centre too.", "The shares of the highest filled and the lowest empty state are means over any states that are degenerate with them. Those within 0.3 eV can differ, since a flatter band nearby can outweigh that state.", "The remaining notes are on the crystal's structure and ground state.", "The gap in r²SCAN is typically 20 to 30% too narrow, by our tests."], "caution": "Some of these results are doubtful; see the notes after them.", "structure": {"cell": {"a": 5.303, "b": 9.352, "c": 17.848}, "sites": [["Mg", "2a", 0, 0, 0], ["Mg", "4e", 0, 0, 0.1773], ["Mg", "4f", 0, 0.5, 0.2408], ["Mg", "4f", 0, 0.5, 0.4117], ["Si", "8h", 0.1723, 0.2062, 0.3287], ["Si", "8h", 0.1754, 0.2862, 0.0845], ["O", "4g", 0.1453, 0.3453, 0], ["O", "8h", 0.0556, 0.65, 0.1352], ["O", "8h", 0.0639, 0.8448, 0.3803], ["O", "8h", 0.1672, 0.1131, 0.0853], ["O", "8h", 0.1702, 0.3802, 0.3259], ["O", "8h", 0.1824, 0.1218, 0.2511], ["F", "4g", 0.3357, 0.8963, 0]], "relaxed_in": "r²SCAN", "starting_structure": "a calculated one from the Alexandria database"}, "values": {"filled_shells": {"Si 3p": {"electrons_per_atom": 0.9, "centre_eV": -4.43, "lower_mark_eV": -6.7, "upper_mark_eV": -2.0}, "O 2p": {"electrons_per_atom": 5.3, "centre_eV": -2.59, "lower_mark_eV": -5.9, "upper_mark_eV": -0.7}, "F 2p": {"electrons_per_atom": 5.8, "centre_eV": -3.35, "lower_mark_eV": -4.5, "upper_mark_eV": -2.2}}, "shares_within_0.3_eV_of_the_valence_band_top_percent": {"O 2p": 97, "Si 3p": 1, "the rest": 2}, "shares_within_0.3_eV_of_the_conduction_band_bottom_percent": {"O 2p": 2, "Si 3p": 2, "the rest": 95}, "shares_of_the_highest_filled_state_percent": {"O 2p": 98, "Si 3p": 1, "the rest": 1}, "shares_of_the_lowest_empty_state_percent": {"Si 3p": 1, "O 2p": 1, "the rest": 98}}, "ground_state": {"method": "r²SCAN", "program": "our DFT code", "energy_above_hull_meV_per_atom": 0, "magnetic_order": "none"}, "notes_on_the_results": {"notes": ["The rest of the states lies in shells that aren't named, such as most elements' outer s, or in no orbital, as between the atoms. At the conduction-band bottom it is so large that the named shells are a poor description. Most metals' empty p shells aren't projected on, so their neighbours' counts and shares take in part of that weight."]}, "run_times": {"this_property": ["Our DFT code, r²SCAN single point with density of states (78 atoms, 45 k-points, 264-point k-mesh for the density of states): 4.5 min on 16 vCPUs (Intel Xeon)."]}}